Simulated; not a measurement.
{"material": "I4₁md NbAs(001) on P6₃/m Nb₃S₄(11-20)", "family": "joints between two conductors", "design": {"substrate": "Nb3S4", "film": "NbAs", "fit": 1}, "method": "One abrupt interface between two stoichiometric slabs in vacuum, at 0 K, with the film strained to the substrate. Indices are on the axes of each space group's standard setting. Each crystal was relaxed beforehand in r²SCAN+rVV10 in VASP. The learned potential PET-MAD ranked its faces and endings, and with D3 chose the arrangement, and but for magnetic metals and some other magnets set the film's thinning and inner displacements and each slab's far face, which DFT holds as they are. On earlier builds of our DFT code (PAW, 480 eV, dipole correction), r²SCAN+rVV10 first relaxed up to 6 Å on each side of the interface, and the same atoms of each slab alone, for up to three pairs of endings. The reported pair is the one that then had the highest work of separation less the cost of its two cuts, which is the potential's less what the bare slabs gain in DFT. The (001) of NbAs is cut with its metal outermost. Wherever its bare slab's outer plane isn't yet wholly of As, the method starts that slab again with its outer bilayer slid and turned over, so that each Nb lies over an atom of As in the next bilayer, and each As over one of Nb. The film is then joined to the substrate again. PET-MAD, with D3, tries 48 placings of the two relaxed slabs as rigid bodies, and r²SCAN+rVV10 relaxes the best. That cell ends within 0.05 J/m² of the first, so the first is reported. In the reported joined cell, NbAs's outer plane is still wholly of Nb. The other bare slab is the search's own, and may not be its lowest.", "check_against_measurements": {"summary": "The works were compared with published values for 30 pairs. The 6 pairs of solid elements, whose values rest on estimated surface energies, were 0.27 J/m² off (root mean square), but the 24 of a metal on a carbide, nitride or boride, mostly measured as liquid drops and then raised by 28% (the median by which the solid metals' calculated surface energies exceed their liquids' measured surface tensions), were 1.3 J/m² too high on average, and their differences hardly beat predicting none (1.15 against 1.26 J/m²). The work functions of 41 faces, nearly all of elements, were 0.31 eV off, and 0.11 eV too low on average. Works between other compounds, and the distance, are unchecked. About a fifth of the library was added after this comparison: most of its magnets, ordered alloys and semimetals, every crystal of over 24 atoms, and those with Pr, Nd or a noble gas.", "properties": {"work of separation": {"bar": "missed, with an error in a change of 1.18 J/m², against a bar of 0.45 and 1.44 for predicting no change", "least_change_taken_as_resolved": "1.45 J/m²"}, "contact potential": {"bar": "missed, with an error in a change of 0.41 eV, against a bar of 0.30 and 0.82 for predicting no change", "least_change_taken_as_resolved": "0.45 eV"}}}, "warnings": ["Nothing tests how far the two crystals would react in time, or whether this interface could be grown. Other faces, endings or oxygen contents can give very different values."], "caution": "Some of these results are doubtful; see the notes after them.", "substrate": {"formula": "Nb3S4", "space_group": "P6_3/m", "lattice_lengths_A": [9.586, 9.586, 3.385], "face": "(11-20)", "cells_in_the_ending": 1, "outer_planes_before_relaxing": "S, Nb at 0.7 Å, NbS at 1.2 Å, NbS₂ at 1.9 Å (the cut goes through a plane of S₂, and leaves it partly filled, with S)", "on_the_relaxed_bare_face": "each element's outermost atom lies at a depth of 0.0 Å for S and 1.0 Å for Nb", "bare_work_function_eV": 4.73}, "film": {"formula": "NbAs", "space_group": "I4_1md", "lattice_lengths_A": [3.454, 3.454, 11.718], "face": "(001)", "cells_in_the_ending": 1, "outer_planes_before_relaxing": "Nb, As at 1.0 Å, Nb at 2.9 Å", "on_the_relaxed_bare_face": "each element's outermost atom lies at a depth of 0.0 Å for As and 1.1 Å for Nb", "note": "The lattice lengths are the unstrained crystal's, and the bare levels the strained film's.", "bare_work_function_eV": 4.44}, "fit": "5 cells of NbAs(001) on 1 of Nb₃S₄(11-20), with [010] along [0001], in 56.2 Å² and 82 atoms; the film is strained by −2.0% and −3.8% in the plane and +3.3% along its normal", "values": {"work_of_separation_J_per_m2": 0.72, "shortest_distance_across_A": null, "contact_potential_eV": -0.29}, "standard_errors": {}, "definitions": {"work_of_separation_J_per_m2": "The energy to part the interface into two relaxed slabs, with the film still strained.", "shortest_distance_across_A": "The shortest distance between an atom of the substrate and one of the film.", "contact_potential_eV": "The film's work function less the substrate's, on the bare faces that join."}, "search": ["the learned potential PET-MAD, with D3's dispersion, relaxed 32 placings, and has a work of separation of 2.96 J/m² for this one, against its own bare slabs", "Nb₃S₄ ends, before relaxing and in one cell of its face, in S, Nb at 0.7 Å, NbS at 1.2 Å, NbS₂ at 1.9 Å (the cut goes through a plane of S₂, and leaves it partly filled, with S)", "NbAs ends, before relaxing and in one cell of its face, in Nb, As at 1.0 Å, Nb at 2.9 Å"], "other_endings": [], "bonding": null, "structure": {"cell_A": [[3.385, 0.0, 0.0], [0.0, 16.604, 0.0], [0.0, 0.0, 40.32]], "symbols": "S Nb S Nb S Nb S S Nb S Nb S Nb S S Nb S Nb S Nb S S Nb S Nb S Nb S S Nb S Nb S Nb S S Nb S Nb S Nb S As Nb As Nb As Nb As Nb As Nb As Nb As Nb As Nb As Nb As Nb As Nb As Nb As Nb As Nb As Nb As Nb As Nb As Nb As Nb As Nb", "substrate_atoms": 42, "positions_from_the_learned_potential_A": [[0.85, 2.36, 7.39], [2.54, 0.85, 8.42], [0.85, 11.68, 8.5], [2.54, 3.86, 8.8], [0.85, 15.74, 7.94], [0.85, 13.85, 9.52], [0.85, 5.62, 9.23], [2.54, 2.08, 10.5], [2.54, 11.66, 10.26], [2.54, 8.83, 10.4], [0.85, 3.87, 11.01], [2.54, 13.96, 11.23], [0.85, 7.39, 11.5], [0.84, 11.1, 12.16], [2.54, 5.51, 12.16], [2.54, 9.23, 12.85], [0.85, 2.86, 13.32], [2.54, 12.57, 13.46], [0.85, 7.82, 13.98], [0.85, 5.21, 14.14], [0.85, 14.22, 14.14], [2.54, 10.69, 15.08], [2.54, 3.09, 15.08], [2.54, 0.48, 15.24], [0.85, 12.33, 15.76], [2.54, 5.44, 15.91], [0.85, 15.67, 16.34], [0.84, 2.73, 16.97], [2.54, 13.83, 17.06], [2.54, 0.93, 17.68], [0.84, 11.26, 18.35], [2.54, 4.26, 18.09], [0.85, 16.17, 18.78], [0.84, 13.61, 19.05], [0.85, 6.01, 18.75], [2.54, 2.31, 20.07], [2.54, 11.61, 20.13], [2.54, 9.06, 20.42], [0.85, 4.09, 20.25], [2.54, 14.11, 20.8], [0.85, 7.33, 21.1], [2.54, 5.44, 21.37], [0.85, 6.27, 32.93], [2.54, 7.93, 31.92], [2.54, 6.27, 29.92], [0.85, 7.93, 28.88], [2.54, 7.97, 26.96], [0.85, 6.28, 26.0], [0.85, 4.54, 24.03], [2.54, 6.4, 23.44], [0.85, 2.95, 32.93], [2.54, 4.61, 31.92], [2.54, 2.95, 29.92], [0.85, 4.61, 28.88], [2.54, 4.53, 26.92], [0.85, 2.85, 25.86], [0.85, 1.27, 23.61], [2.54, 3.1, 22.7], [0.85, 16.24, 32.93], [2.54, 1.29, 31.92], [2.54, 16.24, 29.92], [0.85, 1.29, 28.88], [2.54, 1.22, 26.89], [0.85, 16.24, 25.74], [0.85, 14.54, 23.79], [2.54, 16.11, 22.69], [0.85, 12.92, 32.93], [2.54, 14.58, 31.92], [2.54, 12.91, 29.92], [0.85, 14.58, 28.88], [2.54, 14.61, 26.88], [0.85, 12.94, 25.85], [0.85, 11.19, 23.92], [2.54, 12.78, 22.9], [0.85, 9.59, 32.93], [2.54, 11.25, 31.92], [2.54, 9.59, 29.92], [0.85, 11.26, 28.88], [2.54, 11.34, 26.94], [0.85, 9.67, 26.01], [0.85, 8.1, 24.06], [2.54, 9.55, 22.82]], "relaxed_positions_A": [[0.85, 2.36, 7.39], [2.54, 0.85, 8.42], [0.85, 11.68, 8.5], [2.54, 3.86, 8.8], [0.85, 15.74, 7.94], [0.85, 13.85, 9.52], [0.85, 5.62, 9.23], [2.54, 2.08, 10.5], [2.54, 11.66, 10.26], [2.54, 8.83, 10.4], [0.85, 3.87, 11.01], [2.54, 13.96, 11.23], [0.85, 7.39, 11.5], [0.84, 11.1, 12.16], [2.54, 5.51, 12.16], [2.54, 9.23, 12.85], [0.85, 2.86, 13.32], [2.54, 12.57, 13.46], [0.85, 7.82, 13.98], [0.85, 5.21, 14.14], [0.85, 14.22, 14.14], [2.54, 10.69, 15.08], [2.54, 3.09, 15.08], [2.54, 0.48, 15.24], [0.85, 12.33, 15.76], [2.54, 5.44, 15.91], [0.85, 15.68, 16.33], [0.85, 2.75, 16.99], [2.54, 13.83, 17.06], [2.54, 0.94, 17.67], [0.85, 11.25, 18.36], [2.54, 4.29, 18.09], [0.85, 16.17, 18.77], [0.85, 13.6, 19.08], [0.85, 6.03, 18.76], [2.54, 2.32, 20.12], [2.54, 11.61, 20.12], [2.54, 9.02, 20.44], [0.85, 4.1, 20.28], [2.54, 14.1, 20.81], [0.85, 7.29, 21.11], [2.54, 5.42, 21.39], [0.84, 6.28, 33.02], [2.54, 7.94, 32.02], [2.54, 6.28, 30.01], [0.85, 7.94, 28.98], [2.54, 7.97, 27.03], [0.85, 6.29, 26.05], [0.85, 4.55, 24.09], [2.54, 6.37, 23.46], [0.84, 2.96, 33.02], [2.54, 4.62, 32.02], [2.54, 2.96, 30.01], [0.85, 4.62, 28.98], [2.54, 4.56, 27.01], [0.85, 2.87, 25.95], [0.85, 1.29, 23.69], [2.54, 3.11, 22.75], [0.84, 16.24, 33.02], [2.54, 1.3, 32.02], [2.54, 16.24, 30.01], [0.85, 1.3, 28.98], [2.54, 1.23, 26.96], [0.85, 16.25, 25.81], [0.85, 14.54, 23.86], [2.54, 16.13, 22.79], [0.84, 12.92, 33.02], [2.54, 14.58, 32.02], [2.54, 12.92, 30.01], [0.85, 14.58, 28.98], [2.54, 14.62, 26.96], [0.85, 12.94, 25.94], [0.85, 11.23, 23.98], [2.54, 12.79, 22.93], [0.84, 9.6, 33.02], [2.54, 11.26, 32.02], [2.54, 9.6, 30.01], [0.85, 11.26, 28.98], [2.54, 11.32, 27.03], [0.85, 9.66, 26.05], [0.85, 8.1, 24.03], [2.54, 9.64, 22.81]], "largest_force_eV_per_A": 0.076}, "notes_on_the_results": {"warnings": ["Alone, the slab of NbAs has rearranged, moving an atom of Nb by 2.1 Å. Its bare levels are that slab's, and the work is measured against it.", "The new slab is one more start, and not a search of the face's reconstructions, and the second joined cell is one more placing. A lower joined cell would have a higher work, and could have another line-up and dipole. The comparison with measurements had each search's own bare slabs and joined cell, so it doesn't test a work that is found this way.", "The two joined cells are within 0.15 J/m² of each other, so either may form."], "why_null": "Values of shortest_distance_across_A and bonding that aren't known to be sound are left out."}, "run_times": ["structure search with the learned potential PET-MAD and D3 (82 atoms): 146 s on 16 vCPUs (AMD EPYC).", "r²SCAN+rVV10 relaxation of a slab in our DFT code, 3 runs (40 to 82 atoms): 165 to 750 s each on 16 vCPUs (Intel Xeon).", "r²SCAN+rVV10 single point of a slab in our DFT code, 3 runs (40 to 82 atoms): 30 to 266 s each on 16 vCPUs (Intel Xeon).", "r²SCAN+rVV10 single point of a slab in our DFT code, 2 runs (82 atoms): 70 to 116 s each on 16 vCPUs (AMD EPYC, Intel Xeon).", "r²SCAN+rVV10 single point of a slab in our DFT code, 3 runs (40 to 42 atoms): 24 to 35 s each on 8 vCPUs (AMD EPYC).", "r²SCAN+rVV10 relaxation of a slab in our DFT code (40 atoms): 81 s on 8 vCPUs (AMD EPYC).", "search of a film's placings with the learned potential PET-MAD and D3 (82 atoms): 51 s on 16 vCPUs (Intel Xeon).", "r²SCAN+rVV10 relaxation of a slab in our DFT code (82 atoms): 283 s on 16 vCPUs (AMD EPYC)."]}